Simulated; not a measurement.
{"formula": "Nd2NiO4", "space_group": "Cmce", "property": "band gap", "method": {"name": "HSE06, without phonons or spin–orbit coupling", "program": "our DFT code", "known_error": "In our tests on 44 magnetic insulators of 3d metals, HSE06 missed the measured gap, mostly an edge of absorption, by 0.7 eV on average, and was usually too wide."}, "notes": ["HSE06's band edges were sought on its k-mesh, at points where the ground state's bands lie at or near their edges, and where its own levels pointed to a narrower gap. So a place that symmetry doesn't fix is usually taken from those bands, and is only rough.", "Real 4f levels can lie within the gap, and absorb light below it.", "Excitations within a partly filled d shell can absorb light far below this gap.", "Coordinates of k are in the reciprocal axes of the conventional cell.", "The remaining notes are on the crystal's structure and ground state.", "Nd is calculated as trivalent, with its 4f electrons held in the core, so their moment and levels are left out. Its PAW file is pslibrary's, regenerated with an added f projector that was set by agreement with VASP.", "r²SCAN+U can choose the wrong magnetic order, or give one to a crystal that really has none."], "values": {"band_gap_eV": 3.68, "gap_type": "indirect", "valence_top_at": "zone-boundary point k = (0, 0, 0.5)", "conduction_bottom_at": "near k = (0, 0.67, 0)", "least_direct_gap_eV": 4.3, "least_direct_gap_at": "near k = (0, 0.67, 0)", "sizes_of_the_largest_moments_within_atomic_spheres_μB": {"Ni": 1.63}}, "measured": ["Measured on Nd2NiO4 (P42/ncm): ordered moment 1.59 μB (for Ni, at 1.5 K).", "Measured on Nd2NiO4 (low-temperature tetragonal (LTT) Ruddlesden-Popper, P42/ncm): ordered moment 1.59 μB (powder, for Ni, 1.5 K, earlier experiment)."], "structure": {"cell": {"a": 5.366, "b": 12.156, "c": 5.627}, "sites": [["Nd", "8f", 0, 0.1364, 0.4831], ["Ni", "4a", 0, 0, 0], ["O", "8e", 0.25, 0.4821, 0.25], ["O", "8f", 0, 0.1786, 0.0654]], "relaxed_in": "r²SCAN+U (U = 2.4 eV on Ni)", "starting_structure": "a measured one from the Crystallography Open Database"}, "ground_state": {"method": "r²SCAN+U", "program": "our DFT code", "energy_above_hull_meV_per_atom": 28, "band_gap_eV": 2.75, "magnetic_order_without_4f_moments": "antiferromagnetic"}, "run_times": {"this_property": ["Our DFT code, HSE06 single point with band energies (14 atoms, 36 k-points, bands at 5 k-points, spin-polarised): 3.0 min on 16 vCPUs (AMD EPYC)."]}}